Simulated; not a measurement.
{"formula": "SrAu8Al4", "space_group": "I4/mmm", "property": "plasma frequency and Fermi velocity", "method": {"name": "r²SCAN", "program": "The DFT code and BoltzTraP2 26.3.1", "known_error": "In our tests on 28 metals, its plasma frequencies missed the measured ones by 13% in the median and were mostly too high, most of all in the magnets Fe and FeSn, at 1.7 and 2.6 times the measured."}, "notes": ["BoltzTraP2 interpolated the bands from 1503 irreducible k-points. The sums over the Fermi surface are at 300 K, without spin–orbit coupling. The plasma frequency is Drude's, unscreened. All electrons are taken to have one mean free path λ, which isn't calculated. Correlations that make electrons heavier are left out."], "values": {"plasma_frequency_eV": 5.28, "rms_fermi_velocity_1e5_m_per_s": 7.86, "resistivity_times_mean_free_path_1e-16_ohm_m2": 14.5, "lowest_plasma_frequency_eV": 5.17, "highest_plasma_frequency_eV": 5.5, "resistivity_times_mean_free_path_along_best_axis_1e-16_ohm_m2": 13.3, "resistivity_times_mean_free_path_along_worst_axis_1e-16_ohm_m2": 15.2}, "structure": {"cell": {"a": 9.179, "c": 5.556}, "sites": [["Sr", "2a", 0, 0, 0], ["Au", "8i", 0.3305, 0, 0], ["Au", "8j", 0.2775, 0.5, 0], ["Al", "8f", 0.25, 0.25, 0.25]], "relaxed_in": "r²SCAN", "starting_structure": "a calculated one from the Alexandria database"}, "ground_state": {"method": "r²SCAN", "program": "dft", "energy_above_hull_meV_per_atom": 26, "magnetic_order": "none"}, "notes_on_the_results": {"notes": ["The plasma frequency is 5.17 eV in the ab plane and 5.50 along c, with a root mean square of 5.28. On their own k-mesh, these sums have 0.31 states per eV and atom at the Fermi level.", "The resistivity times λ is 15.2 × 10⁻¹⁶ Ω m² in the ab plane and 13.3 along c, with a harmonic mean of 14.5."]}, "run_times": {"this_property": ["r²SCAN single point with band energies (13 atoms, 180 k-points, bands at 42 k-points): 22 s on 4 vCPUs (AMD EPYC).", "r²SCAN single point with band energies, 9 runs (13 atoms, 180 k-points): from 11 s (bands at 94 k-points) to 44 s (bands at 320 k-points) on 16 vCPUs, summing to 4.0 min.", "BoltzTraP2, band interpolation and Boltzmann transport, 5 runs (13 atoms, 8 bands): from 6 s (236 irreducible k-points) to 19 s (1,503 irreducible k-points) on 4 vCPUs (AMD EPYC), summing to 47 s.", "Together these used 69 vCPU-minutes."]}}